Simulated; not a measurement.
{"material": "amorphous Hf₀.₈Mg₀.₂O₁.₃₁N₀.₃₃ on GaN", "family": "amorphous insulators on GaN and silicon carbide", "design": {"channel": "GaN", "host": "Hf", "guest": "Mg", "share": 0.2, "nitrogen": 0.2}, "what": "one cell of amorphous Hf₀.₈Mg₀.₂O₁.₃₁N₀.₃₃", "formula": "Hf32Mg8N14O51", "method": "Quenched from the melt with the learned potential PET-MAD, which also gave the vibrations, and relaxed with its cell in r²SCAN (our DFT code). The gap with vibrations is from one snapshot, so its difference from the gap at rest is noisy. A gap is at Γ. It passes over one filled level for every 20 anions, and up to as many empty ones that are spread over fewer than ten atoms. The optical permittivity is from r²SCAN in VASP.", "check_against_measurements": {"summary": "Barriers for holes were compared with 18 photoemission values from three groups, mostly of simple oxides on GaN. A change of insulator within one group's values was 0.63 eV off, against 1.03 eV for predicting no change, but among the metal oxides alone it was hardly better than predicting no change. Barriers for electrons failed the same check (1.6 eV off, no better than no change), and oxynitrides, the interface's own dipole and the other properties are unchecked.", "properties": {"barrier for holes": {"bar": "missed, with an error in a change of 0.63 eV, where 0.5 was allowed and predicting no change gives 1.03", "least_change_taken_as_resolved": "0.65 eV"}}, "failed": {"barrier for electrons": "an error in a change of 1.63 eV, against a bar of 0.50 and 1.60 for predicting no change"}}, "known_limit": "Against 12 measured cases on GaN and SiC, ten of this method's conduction edges were within about 0.8 eV, as often high as low. MgO's was about 3 eV too low, and that of an oxide of Al and Ti 1.5 eV too high. So a change in the barrier for electrons between insulators was no better than predicting none.", "caveats": ["By our own rule, a cell is partly crystallised if its cations' strongest Bragg peak is over half a perfect crystal's. Glassy ones have 0.15 to 0.4 of it, and some lie between.", "The hybrid's gaps of these glasses can miss those of real films by about 2 eV either way. Silica's is 9.9 eV against a measured 8.9 (Afanas'ev and Stesmans, 2000), and MgO's barriers on GaN are 2.3 eV for holes and 0.1 for electrons, against a measured 1.2 and 2.8 (Supardan and colleagues, 2019)."], "quench_ps": 13.8, "partly_crystallised": false, "density_g_cm3": 8.556, "optical_permittivity_zz": 4.654, "gap_ev": {"r2scan": 3.476, "hse06": 4.289, "dielectric_dependent_pbe0": 4.748, "dielectric_dependent_pbe0_with_vibrations": 4.748}, "cations": {"Hf": {"anions_around": 6.156, "median_bond_angstrom": 2.115}, "Mg": {"anions_around": 4.5, "median_bond_angstrom": 2.034}}, "largest_force_left_ev_angstrom": 0.021, "structure_from_learned_potential": {"lattice_angstrom": [[11.022, 0.0, 0.0], [0.0, 11.022, 0.0], [0.0, 0.0, 11.022]], "sites_fractional": [["O", 0.4729, 0.1922, 0.2817], ["Hf", 0.0337, 0.693, 0.1556], ["Hf", 0.4463, 0.7662, 0.2869], ["Mg", 0.289, 0.7411, 0.0144], ["Hf", 0.0232, 0.3927, 0.0042], ["Hf", 0.9124, 0.6658, 0.4256], ["N", 0.8799, 0.3505, 0.6355], ["O", 0.4709, 0.2519, 0.5966], ["O", 0.554, 0.0956, 0.8093], ["N", 0.4197, 0.6101, 0.9439], ["O", 0.1635, 0.3207, 0.626], ["O", 0.4271, 0.4175, 0.3834], ["Mg", 0.8484, 0.1289, 0.1814], ["Hf", 0.3364, 0.4649, 0.0128], ["O", 0.0174, 0.0876, 0.2273], ["Hf", 0.1322, 0.0881, 0.8542], ["Hf", 0.9907, 0.861, 0.909], ["Hf", 0.1107, 0.2415, 0.29], ["Hf", 0.3883, 0.0512, 0.3834], ["Hf", 0.5683, 0.252, 0.9126], ["O", 0.4181, 0.5773, 0.1932], ["O", 0.1768, 0.4031, 0.3955], ["O", 0.7708, 0.2434, 0.3011], ["N", 0.2568, 0.0975, 0.2408], ["N", 0.9958, 0.3244, 0.1709], ["Hf", 0.838, 0.5969, 0.8997], ["Hf", 0.5301, 0.7437, 0.8868], ["O", 0.0784, 0.8591, 0.2607], ["O", 0.4249, 0.9943, 0.5665], ["Mg", 0.8514, 0.4049, 0.2586], ["N", 0.6453, 0.3694, 0.7882], ["O", 0.98, 0.6892, 0.8262], ["Mg", 0.4545, 0.9595, 0.0272], ["O", 0.6751, 0.4493, 0.2338], ["O", 0.1231, 0.9831, 0.469], ["Hf", 0.3614, 0.1992, 0.1321], ["O", 0.3739, 0.8395, 0.1338], ["Hf", 0.3178, 0.91, 0.7171], ["Hf", 0.6496, 0.7357, 0.6008], ["O", 0.6086, 0.7124, 0.2097], ["O", 0.6219, 0.8852, 0.9928], ["O", 0.4979, 0.128, 0.0396], ["N", 0.6831, 0.9189, 0.6077], ["Hf", 0.2622, 0.5214, 0.2842], ["Hf", 0.3961, 0.6527, 0.5747], ["O", 0.9888, 0.1052, 0.7012], ["O", 0.5613, 0.5476, 0.6076], ["O", 0.841, 0.9283, 0.8212], ["O", 0.6314, 0.1177, 0.4501], ["Hf", 0.8165, 0.2163, 0.4906], ["O", 0.1773, 0.449, 0.9222], ["O", 0.3343, 0.4869, 0.6509], ["O", 0.1972, 0.5927, 0.1244], ["O", 0.7611, 0.1405, 0.6647], ["O", 0.7477, 0.1805, 0.9351], ["Hf", 0.7153, 0.4515, 0.6456], ["O", 0.5186, 0.7354, 0.464], ["Hf", 0.1438, 0.9879, 0.135], ["Hf", 0.6919, 0.9426, 0.3983], ["O", 0.3168, 0.8849, 0.3619], ["O", 0.0343, 0.2474, 0.8799], ["O", 0.0433, 0.5814, 0.5792], ["Hf", 0.5937, 0.3184, 0.3387], ["O", 0.8744, 0.4161, 0.8897], ["N", 0.1288, 0.8931, 0.7903], ["N", 0.004, 0.2321, 0.4446], ["O", 0.0891, 0.6457, 0.336], ["O", 0.6797, 0.351, 0.4928], ["O", 0.1272, 0.8117, 0.0399], ["O", 0.3801, 0.8677, 0.8916], ["Hf", 0.1338, 0.1291, 0.5741], ["Hf", 0.5828, 0.5487, 0.1128], ["Hf", 0.0246, 0.4062, 0.5296], ["Mg", 0.6972, 0.0117, 0.8874], ["O", 0.7673, 0.6234, 0.7092], ["N", 0.9722, 0.8142, 0.547], ["O", 0.2691, 0.3578, 0.1644], ["O", 0.2465, 0.0961, 0.003], ["N", 0.4887, 0.7532, 0.7086], ["N", 0.786, 0.9547, 0.2351], ["O", 0.5062, 0.3774, 0.0621], ["O", 0.8919, 0.4857, 0.4139], ["O", 0.9544, 0.5574, 0.0491], ["Hf", 0.1723, 0.805, 0.4239], ["Hf", 0.5671, 0.0955, 0.6271], ["Hf", 0.863, 0.96, 0.6396], ["Mg", 0.4816, 0.4677, 0.763], ["N", 0.2465, 0.7696, 0.6033], ["O", 0.8533, 0.0327, 0.4661], ["O", 0.7518, 0.7526, 0.4438], ["O", 0.3886, 0.3464, 0.869], ["N", 0.25, 0.0892, 0.7159], ["O", 0.0171, 0.0201, 0.9975], ["Hf", 0.0754, 0.7342, 0.6749], ["Hf", 0.3393, 0.3432, 0.5232], ["N", 0.6754, 0.6364, 0.9752], ["O", 0.2727, 0.1846, 0.4583], ["Hf", 0.7421, 0.8095, 0.1327], ["Mg", 0.2355, 0.3745, 0.7747], ["Hf", 0.8628, 0.2472, 0.7932], ["Mg", 0.9722, 0.9718, 0.3539], ["O", 0.8722, 0.6969, 0.2482], ["O", 0.8876, 0.7709, 0.0314], ["O", 0.5298, 0.9366, 0.3139], ["O", 0.3132, 0.6594, 0.394]]}, "structure_after_r2scan": {"lattice_angstrom": [[10.941, 0.425, -0.246], [0.425, 11.151, -0.053], [-0.246, -0.053, 11.028]], "sites_fractional": [["O", 0.4672, 0.1944, 0.2842], ["Hf", 0.0371, 0.6952, 0.1536], ["Hf", 0.4426, 0.765, 0.2921], ["Mg", 0.2948, 0.7437, 0.0214], ["Hf", 0.0293, 0.3929, 0.003], ["Hf", 0.915, 0.6673, 0.4208], ["N", 0.8833, 0.3454, 0.6396], ["O", 0.4636, 0.2592, 0.604], ["O", 0.5677, 0.1038, 0.8124], ["N", 0.4267, 0.617, 0.9643], ["O", 0.1626, 0.3175, 0.6258], ["O", 0.4172, 0.4186, 0.3852], ["Mg", 0.8329, 0.1288, 0.1563], ["Hf", 0.3441, 0.4662, 0.004], ["O", 0.0119, 0.0907, 0.2199], ["Hf", 0.1328, 0.0805, 0.8564], ["Hf", 0.9945, 0.8611, 0.9083], ["Hf", 0.0993, 0.2356, 0.2912], ["Hf", 0.3892, 0.0486, 0.3862], ["Hf", 0.5798, 0.2531, 0.9279], ["O", 0.4226, 0.5878, 0.2087], ["O", 0.1712, 0.4022, 0.3876], ["O", 0.7659, 0.2387, 0.3005], ["N", 0.2529, 0.1044, 0.2407], ["N", 0.9942, 0.336, 0.17], ["Hf", 0.8453, 0.6091, 0.9022], ["Hf", 0.5322, 0.7364, 0.8864], ["O", 0.0785, 0.8599, 0.2581], ["O", 0.4314, 0.9995, 0.5682], ["Mg", 0.8428, 0.3987, 0.2645], ["N", 0.6658, 0.3476, 0.7875], ["O", 0.9792, 0.6954, 0.8188], ["Mg", 0.4365, 0.9664, 0.0175], ["O", 0.6646, 0.4503, 0.2428], ["O", 0.1162, 0.9863, 0.4712], ["Hf", 0.357, 0.1969, 0.1336], ["O", 0.3513, 0.8601, 0.1418], ["Hf", 0.3191, 0.8991, 0.714], ["Hf", 0.6501, 0.7522, 0.5985], ["O", 0.6022, 0.7216, 0.204], ["O", 0.6123, 0.8821, 0.9883], ["O", 0.4976, 0.1304, 0.0379], ["N", 0.6908, 0.9253, 0.6055], ["Hf", 0.2654, 0.5214, 0.2861], ["Hf", 0.4019, 0.642, 0.5729], ["O", 0.9915, 0.1069, 0.7005], ["O", 0.5509, 0.5289, 0.6214], ["O", 0.8425, 0.9434, 0.8216], ["O", 0.6258, 0.125, 0.4523], ["Hf", 0.8155, 0.2156, 0.494], ["O", 0.1791, 0.4459, 0.9164], ["O", 0.324, 0.4824, 0.6395], ["O", 0.2027, 0.5934, 0.1251], ["O", 0.7651, 0.1414, 0.6628], ["O", 0.7547, 0.1724, 0.9738], ["Hf", 0.7194, 0.4548, 0.655], ["O", 0.5223, 0.7188, 0.4641], ["Hf", 0.1549, 0.9805, 0.1391], ["Hf", 0.6977, 0.9511, 0.3936], ["O", 0.3148, 0.8884, 0.3742], ["O", 0.0315, 0.2417, 0.8894], ["O", 0.0404, 0.5772, 0.579], ["Hf", 0.5894, 0.3194, 0.3391], ["O", 0.8783, 0.4269, 0.8854], ["N", 0.1243, 0.8881, 0.7859], ["N", 0.9972, 0.2359, 0.4438], ["O", 0.0894, 0.6463, 0.3358], ["O", 0.6768, 0.3563, 0.4955], ["O", 0.1267, 0.8048, 0.0407], ["O", 0.3746, 0.8583, 0.8911], ["Hf", 0.1335, 0.1288, 0.5767], ["Hf", 0.5804, 0.5583, 0.1141], ["Hf", 0.014, 0.4058, 0.5317], ["Mg", 0.6981, 0.0082, 0.9055], ["O", 0.759, 0.6286, 0.7118], ["N", 0.9793, 0.8123, 0.541], ["O", 0.2821, 0.3659, 0.1496], ["O", 0.2584, 0.0777, 0.0049], ["N", 0.492, 0.7584, 0.7033], ["N", 0.7834, 0.9555, 0.2303], ["O", 0.5192, 0.3834, 0.0596], ["O", 0.8833, 0.4924, 0.4137], ["O", 0.9697, 0.5641, 0.0423], ["Hf", 0.17, 0.8082, 0.427], ["Hf", 0.572, 0.0952, 0.631], ["Hf", 0.8749, 0.9642, 0.6422], ["Mg", 0.4862, 0.3993, 0.7165], ["N", 0.2482, 0.7625, 0.6045], ["O", 0.8564, 0.0338, 0.4671], ["O", 0.7511, 0.7633, 0.4375], ["O", 0.3997, 0.3502, 0.8601], ["N", 0.2502, 0.078, 0.7211], ["O", 0.0274, 0.0169, 0.9963], ["Hf", 0.0812, 0.7279, 0.674], ["Hf", 0.3207, 0.3417, 0.5126], ["N", 0.6825, 0.6361, 0.9829], ["O", 0.2666, 0.1791, 0.4621], ["Hf", 0.7399, 0.8062, 0.1331], ["Mg", 0.2395, 0.3837, 0.767], ["Hf", 0.857, 0.2496, 0.7958], ["Mg", 0.9652, 0.9801, 0.3409], ["O", 0.8715, 0.6965, 0.24], ["O", 0.8827, 0.7776, 0.0229], ["O", 0.5289, 0.9315, 0.3217], ["O", 0.3115, 0.6625, 0.3952]]}, "run_times": ["r²SCAN and HSE06 on the channel's crystal in our DFT code (4 atoms): 11 s on 16 vCPUs (Intel Xeon).", "melt, quench and vibrations of the glass with PET-MAD, 6 runs (105 atoms): 2,338 to 2,415 s each on 4 vCPUs (AMD EPYC).", "r²SCAN relaxation of the glass in our DFT code, 6 runs (105 atoms): 287 to 803 s each on 16 vCPUs (Intel Xeon).", "levels of the glass in our DFT code, once with HSE06 and twice with dielectric-dependent PBE0, 6 runs (105 atoms): 894 to 1,557 s each on 16 vCPUs (Intel Xeon).", "melt and quench of the insulator on the channel with PET-MAD, 10 runs (292 atoms): 609 to 1,694 s each on 16 vCPUs (AMD EPYC, Intel Xeon).", "r²SCAN relaxation of the stack in our DFT code, 10 runs (382 atoms): 491 to 1,454 s each on 16 vCPUs (Intel Xeon)."]}